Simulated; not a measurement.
{"formula": "La3IrPd2", "space_group": "Cmmm", "property": "Mössbauer parameters", "of": {"nucleus": "193Ir"}, "method": {"name": "r²SCAN", "program": "dft", "known_error": "These runs use's own PAW data, which differ from the ground state's."}, "notes": ["Spin–orbit coupling is left out, which can move the gradients at and beside Ir. In our tests it moved some heavy elements' by next to nothing, and Bi's in Bi₂Se₃ by over half."], "structure": {"cell": {"a": 5.091, "b": 15.552, "c": 7.302}, "sites": [["La", "4k", 0, 0, 0.2466], ["La", "8n", 0, 0.3291, 0.2373], ["Ir", "4i", 0, 0.1535, 0], ["Pd", "2b", 0.5, 0, 0], ["Pd", "2c", 0.5, 0, 0.5], ["Pd", "4j", 0, 0.1696, 0.5]], "relaxed_in": "r²SCAN", "starting_structure": "a calculated one from the Alexandria database"}, "values": {"sites": {"Ir": {"isomer_shift_mm_per_s": 2.45, "quadrupole_splitting_mm_per_s": 0.42, "Vzz_1e21_V_per_m2": 2.5, "asymmetry": 0.69, "Vzz_axis": "along c"}}}, "ground_state": {"method": "r²SCAN", "program": "dft", "energy_above_hull_meV_per_atom": 81, "magnetic_order": "none"}, "notes_on_the_results": {"notes": ["The parameters are for atoms at rest. Velocities are for the γ ray of 73 keV. The splitting has the sign of eQVzz, for the ground level's tabulated quadrupole moment Q of +751 mb (Stone, IAEA, INDC(NDS)-0833, 2021).", "At Ir, a coarser mesh of k-points changes the quadrupole splitting by 0.05 mm/s.", "By Löwdin's projections in the DFT code, Ir's d orbitals hold 8.12 electrons, and dxy + dx²−y² − (dxz + dyz)/2 − dz² is −0.01, with z along the axis of Vzz. These counts move charge from anions to cations, so they compare only between sites with like neighbours, and to about 0.03 electron. A positive imbalance makes Vzz more positive, but uneven p orbitals, which aren't counted, often outweigh it.", "The isomer shift is against Ir metal, from the density at the nucleus by a straight line that is fitted to the measured shifts of 7 sites. So few sites make the known error itself unsure, and five of them are complex ions, which we calculated in salts of our own choice."]}, "run_times": {"this_property": ["r²SCAN single point with electric field gradients (12 atoms, 648 k-points): 81 s on 4 vCPUs (Intel Xeon).", "r²SCAN single point with electric field gradients on a coarser k-mesh as a check (12 atoms, 320 k-points): 2.2 min on 4 vCPUs (Intel Xeon).", "r²SCAN single point (12 atoms, 320 k-points): 28 s on 16 vCPUs (Intel Xeon).", "Together these used 22 vCPU-minutes."]}}